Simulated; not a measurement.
{"formula": "Ba2ZnN2", "space_group": "I4/mmm", "property": "point defect", "of": {"defect": "Zn vacancy"}, "method": {"name": "HSE06 supercell at one k-point, with the atoms held where r²SCAN left them after a search in PBEsol, and corrected for its size", "program": "VASP 6.6.1, with our DFT code for the band gap and the permittivities, and pydefect 0.10.1 for the correction"}, "notes": ["Charges from +4 to −2 were calculated, in a supercell of 60 atoms whose images lie 11.8 Å apart. There, at one mean-value k-point, away from Γ, VASP relaxed 34 defect structures with PBEsol, and then, with r²SCAN, the best at each charge that the defect held. A relaxation stops, often at its first step in the second functional, once it is predicted to gain under 4 meV more in the first or 8 meV in the second, and that gain is counted. One that runs out of steps may have up to 50 meV left. The size correction (after Kumagai and Oba) uses a static permittivity of 23 to 32 by axis.", "VASP then ran HSE06 on six of the defect's structures and on the perfect cell, with the atoms held. Those are the states that were stable in r²SCAN or might become so, and the hybrid hasn't tested any other charge. The valence-band top is the perfect cell's highest level, moved by r²SCAN's step from its k-point to the true top, and the gap of 1.3 eV is HSE06's by our DFT code.", "At a charge of 0 or above, the vacancy's holes can bond the anions around it in many ways. So further starting structures brought those anions together, or moved one towards the empty site. The most promising new structures, if any, were also relaxed in r²SCAN, and count where it finds them clearly lower. A still lower one isn't ruled out.", "Each charge's spin was chosen at a k-point that splits degenerate levels, and in PBEsol unless another came close there, so a higher one may be the true one. Only the nearest neighbours are listed, so longer bonds may be left out."], "caution": "Some of these results are doubtful; see the notes after them.", "structure": {"cell": {"a": 4.175, "c": 12.904}, "sites": [["Ba", "4e", 0, 0, 0.3444], ["Zn", "2a", 0, 0, 0], ["N", "4e", 0, 0, 0.1409]], "relaxed_in": "r²SCAN", "starting_structure": "a measured one from the Crystallography Open Database"}, "values": {"host_band_gap_eV": 1.28, "stable_charges": [3, 2, 1, 0], "further_charges_may_be_stable": true, "transition_levels": [{"charges": "+3/+2", "above_valence_band_eV": 0.48, "below_conduction_band_eV": 0.8}, {"charges": "+2/+1", "above_valence_band_eV": null, "below_conduction_band_eV": null}, {"charges": "+1/0", "above_valence_band_eV": null, "below_conduction_band_eV": null}]}, "ground_state": {"method": "r²SCAN", "program": "our DFT code", "energy_above_hull_meV_per_atom": 0, "magnetic_order": "none"}, "notes_on_the_results": {"notes": ["A carrier is widely spread in the hybrid. In so small a cell its exchange with itself and the size correction then make its level too deep, so that isn't settled.", "As the Fermi level rises through the gap, the defect's charge goes from +3 to +2, then +1, then 0. (+3/+2) lies 0.48 eV above the valence-band top and 0.80 eV below the conduction-band bottom. (+2/+1) isn't settled, and came out 1.25 eV above the valence-band top and 0.02 eV below the conduction-band bottom. (+1/0) isn't settled: at a charge of 0, a further electron may well be held like the one before it, but this method can't show by how much. It isn't known whether the defect can turn negative.", "Counting from the valence-band top, the study from r²SCAN's energies, in the same gap, has (+3/+2) at 0.38 eV; (+2/0) at 1.14 eV. Not all of that study's levels are settled.", "At a charge of +1, with one unpaired electron and 73% of the atoms' spin on two N, one N atom nearby moves 2.6 Å, into the empty site, and then has 1 N at 1.26 Å. At a charge of +2, with two unpaired electrons and 76% of the atoms' spin on two N, one N atom nearby moves 2.5 Å, into the empty site, and then has 1 N at 1.25 Å. At a charge of +3, with one unpaired electron and 89% of the atoms' spin on two N, one N atom nearby moves 2.0 Å, into the empty site, and then has 1 N at 1.19 Å.", "At a charge of +4, HSE06 leaves a force of 3.0 eV/Å, net of any in the perfect cell, on an atom of a localised state that misses being stable by 0.35 eV, so that state might gain up to some tenths of an eV by relaxing. At a charge of +1 a carrier has a wide orbital, which in so small a cell gains up to 0.10 eV too much by exchange with itself, so it may be bound that much less.", "These further numbers aren't settled. By HSE06's own states, at +4, +3, +2, +1, 0 and −1, (+1/0) lies 0.06 eV inside the conduction band. The energy of so spread an electron depends on the cell. At its one k-point, the perfect crystal's lowest empty level lies 0.29 eV above the conduction-band bottom, and the electron gains up to 0.10 eV by exchange with itself.", "The remaining notes are on the crystal's structure and ground state.", "At its size, the gap in r²SCAN is typically 20 to 40% too narrow, by our tests, and can be under half the real one."], "on_the_method": {"known_error": "This sort of defect wasn't checked systematically, but donors' levels deeper than 0.1 eV were 0.3 eV from measured ones on average, and anion vacancies' 0.5 eV."}}, "run_times": {"this_property": ["Our DFT code, r²SCAN single point (5 atoms, 100 k-points): 3 s on 4 vCPUs (Intel Xeon 6975P-C).", "Our DFT code, HSE06 single point with band energies (5 atoms, 147 k-points, bands at 1 k-point): 31 s on 16 vCPUs (AMD EPYC).", "Our DFT code, r²SCAN single point with band energies (5 atoms, 147 k-points, bands at 4 k-points): 6 s on 4 vCPUs (AMD EPYC).", "Our DFT code, r²SCAN DFPT Γ-point phonons, permittivity and Born charges with their ground state (5 atoms, 400 k-points, further k-points of its own for the field's response): 21 s on 16 vCPUs (AMD EPYC).", "pydefect, finite-size charge corrections, 41 runs: 2 to 4 s each on 4 vCPUs, summing to 1.7 min.", "Its runs, timed or not, include those on the perfect crystal, and the semilocal search for the defect's structures."]}}